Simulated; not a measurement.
{"formula": "Na3Ca3AlSb4", "space_group": "P6_3mc", "property": "infrared spectrum", "method": {"name": "r²SCAN+rVV10, from the harmonic vibrations at Γ and the Born charges, with the response to a field in r²SCAN", "program": "dft", "known_error": "In our tests of r²SCAN on 200 measured infrared and Raman lines of 41 crystals, half of the frequencies were within 1.6% and nine in ten within 7%, soft ones worst, but no intensity was compared with a measurement."}, "notes": ["By symmetry, the optical modes are 11E2, seen in Raman spectra alone; 7A1 + 10E1, seen in both Raman and infrared spectra; and 3A2 + 8B1 + 3B2, seen in neither.", "Only a few kinds of bond are examined in naming a mode's motion, so it may also stretch others.", "The lines are at their harmonic, transverse frequencies. Stability away from Γ wasn't calculated. Intensities are areas, averaged over directions and for a mole of the formula as it's written. A relative one has the largest as 100, and is null where symmetry forbids the line. Brackets give the direction of the field that is absorbed. Only the main shares of the kinetic energy are given.", "The values leave out spin–orbit coupling.", "The remaining notes are on the crystal's structure and ground state.", "Without spin–orbit coupling, a narrow gap in r²SCAN+rVV10 of a compound of Sb, Te, Hg or Tl can be too wide as well as too narrow."], "structure": {"cell": {"a": 9.974, "c": 7.578}, "sites": [["Na", "6c", 0.1409, 0.8591, 0], ["Ca", "6c", 0.4791, 0.5209, 0.3227], ["Al", "2b", "1/3", "2/3", 0.6973], ["Sb", "2b", "1/3", "2/3", 0.0556], ["Sb", "6c", 0.1874, 0.8126, 0.5913]], "relaxed_in": "r²SCAN+rVV10", "starting_structure": "a measured one from the Crystallography Open Database"}, "values": {"infrared_active_lines": 17, "strongest_line_cm-1": 145, "its_intensity_km_per_mol": 930, "total_intensity_km_per_mol": 2687, "highest_polar_longitudinal_frequency_cm-1": 325, "lines": [{"frequency_cm-1": 56, "symmetry": "E2", "relative_intensity": null, "raman_active": true, "kinetic_energy": "Sb 75%, Ca 15%"}, {"frequency_cm-1": 66, "symmetry": "E2", "relative_intensity": null, "raman_active": true, "kinetic_energy": "Sb 78%", "motion": "turns AlSb₄ groups"}, {"frequency_cm-1": 68, "symmetry": "B1", "relative_intensity": null, "raman_active": false, "kinetic_energy": "Sb 76%", "motion": "shifts AlSb₄ groups"}, {"frequency_cm-1": 68, "symmetry": "E1 (⊥ c)", "relative_intensity": 0, "raman_active": true, "kinetic_energy": "Sb 75%, Na 23%", "motion": "turns AlSb₄ groups"}, {"frequency_cm-1": 71, "symmetry": "A2", "relative_intensity": null, "raman_active": false, "kinetic_energy": "Sb 90%", "motion": "turns AlSb₄ groups"}, {"frequency_cm-1": 72, "symmetry": "E2", "relative_intensity": null, "raman_active": true, "kinetic_energy": "Sb 58%, Na 31%"}, {"frequency_cm-1": 76, "symmetry": "E1 (⊥ c)", "relative_intensity": 0, "raman_active": true, "kinetic_energy": "Na 54%, Sb 36%"}, {"frequency_cm-1": 78, "symmetry": "B2", "relative_intensity": null, "raman_active": false, "kinetic_energy": "Sb 92%", "motion": "turns AlSb₄ groups"}, {"frequency_cm-1": 83, "symmetry": "B1", "relative_intensity": null, "raman_active": false, "kinetic_energy": "Sb 64%, Na 24%", "motion": "bends AlSb₄ groups"}, {"frequency_cm-1": 88, "symmetry": "E2", "relative_intensity": null, "raman_active": true, "kinetic_energy": "Na 44%, Sb 42%"}, {"frequency_cm-1": 91, "symmetry": "E1 (⊥ c)", "relative_intensity": 6, "raman_active": true, "kinetic_energy": "Sb 70%, Na 28%"}, {"frequency_cm-1": 97, "symmetry": "A1 (∥ c)", "relative_intensity": 12, "raman_active": true, "kinetic_energy": "Na 80%"}, {"frequency_cm-1": 98, "symmetry": "E2", "relative_intensity": null, "raman_active": true, "kinetic_energy": "Sb 49%, Na 28%, Ca 22%"}, {"frequency_cm-1": 100, "symmetry": "E1 (⊥ c)", "relative_intensity": 0, "raman_active": true, "kinetic_energy": "Sb 86%", "motion": "bends AlSb₄ groups"}, {"frequency_cm-1": 100, "symmetry": "A1 (∥ c)", "relative_intensity": 2, "raman_active": true, "kinetic_energy": "Sb 78%", "motion": "bends AlSb₄ groups"}, {"frequency_cm-1": 103, "symmetry": "B1", "relative_intensity": null, "raman_active": false, "kinetic_energy": "Na 78%"}, {"frequency_cm-1": 124, "symmetry": "E2", "relative_intensity": null, "raman_active": true, "kinetic_energy": "Ca 57%, Na 31%"}, {"frequency_cm-1": 128, "symmetry": "A2", "relative_intensity": null, "raman_active": false, "kinetic_energy": "Ca 93%"}, {"frequency_cm-1": 128, "symmetry": "A1 (∥ c)", "relative_intensity": 2, "raman_active": true, "kinetic_energy": "Sb 41%, Na 35%, Ca 24%"}, {"frequency_cm-1": 128, "symmetry": "B2", "relative_intensity": null, "raman_active": false, "kinetic_energy": "Ca 87%"}, {"frequency_cm-1": 130, "symmetry": "E1 (⊥ c)", "relative_intensity": 29, "raman_active": true, "kinetic_energy": "Ca 54%, Na 29%, Sb 18%"}, {"frequency_cm-1": 132, "symmetry": "E2", "relative_intensity": null, "raman_active": true, "kinetic_energy": "Ca 78%, Sb 19%"}, {"frequency_cm-1": 132, "symmetry": "A1 (∥ c)", "relative_intensity": 8, "raman_active": true, "kinetic_energy": "Ca 61%, Na 27%"}, {"frequency_cm-1": 136, "symmetry": "B1", "relative_intensity": null, "raman_active": false, "kinetic_energy": "Sb 75%, Na 24%", "motion": "stretches Al–Sb symmetrically"}, {"frequency_cm-1": 137, "symmetry": "E2", "relative_intensity": null, "raman_active": true, "kinetic_energy": "Ca 58%, Sb 39%"}, {"frequency_cm-1": 143, "symmetry": "A1 (∥ c)", "relative_intensity": 58, "raman_active": true, "kinetic_energy": "Ca 65%, Sb 29%"}, {"frequency_cm-1": 145, "symmetry": "E1 (⊥ c)", "relative_intensity": 100, "raman_active": true, "kinetic_energy": "Na 39%, Ca 34%, Sb 26%"}, {"frequency_cm-1": 153, "symmetry": "B1", "relative_intensity": null, "raman_active": false, "kinetic_energy": "Sb 45%, Na 33%, Ca 21%"}, {"frequency_cm-1": 162, "symmetry": "E1 (⊥ c)", "relative_intensity": 4, "raman_active": true, "kinetic_energy": "Ca 76%, Na 16%"}, {"frequency_cm-1": 163, "symmetry": "E2", "relative_intensity": null, "raman_active": true, "kinetic_energy": "Na 45%, Ca 44%"}, {"frequency_cm-1": 165, "symmetry": "A1 (∥ c)", "relative_intensity": 2, "raman_active": true, "kinetic_energy": "Sb 45%, Na 36%, Ca 18%"}, {"frequency_cm-1": 173, "symmetry": "E1 (⊥ c)", "relative_intensity": 1, "raman_active": true, "kinetic_energy": "Ca 89%"}, {"frequency_cm-1": 192, "symmetry": "B1", "relative_intensity": null, "raman_active": false, "kinetic_energy": "Ca 65%, Na 25%"}, {"frequency_cm-1": 206, "symmetry": "B1", "relative_intensity": null, "raman_active": false, "kinetic_energy": "Ca 80%"}, {"frequency_cm-1": 221, "symmetry": "A2", "relative_intensity": null, "raman_active": false, "kinetic_energy": "Na 90%"}, {"frequency_cm-1": 224, "symmetry": "E2", "relative_intensity": null, "raman_active": true, "kinetic_energy": "Na 93%"}, {"frequency_cm-1": 225, "symmetry": "B2", "relative_intensity": null, "raman_active": false, "kinetic_energy": "Na 85%"}, {"frequency_cm-1": 231, "symmetry": "E1 (⊥ c)", "relative_intensity": 33, "raman_active": true, "kinetic_energy": "Na 82%"}, {"frequency_cm-1": 260, "symmetry": "A1 (∥ c)", "relative_intensity": 20, "raman_active": true, "kinetic_energy": "Al 84%", "motion": "stretches Al–Sb antisymmetrically"}, {"frequency_cm-1": 271, "symmetry": "B1", "relative_intensity": null, "raman_active": false, "kinetic_energy": "Al 74%, Ca 15%", "motion": "stretches Al–Sb antisymmetrically"}, {"frequency_cm-1": 309, "symmetry": "E2", "relative_intensity": null, "raman_active": true, "kinetic_energy": "Al 89%", "motion": "stretches Al–Sb antisymmetrically"}, {"frequency_cm-1": 322, "symmetry": "E1 (⊥ c)", "relative_intensity": 11, "raman_active": true, "kinetic_energy": "Al 84%", "motion": "stretches Al–Sb antisymmetrically"}]}, "ground_state": {"method": "r²SCAN+rVV10", "program": "dft", "energy_above_hull_meV_per_atom": 0, "magnetic_order": "none"}, "notes_on_the_results": {"notes": ["The Born charges, as means over directions and each element's atoms, are 1.11 for Na, 2.13 for Ca, 1.49 for Al and −2.80 for Sb. A line's dipole needn't follow from the mean Born charges, since their principal values run from 0.79 to 1.43 for Na, from 1.06 to 3.22 for Ca, from 1.30 to 1.88 for Al and from −3.74 to −2.29 for Sb."]}, "run_times": {"this_property": ["r²SCAN+rVV10 finite-difference Γ-point phonons with their ground state (22 atoms, 80 k-points): 6.3 min on 16 vCPUs (Intel Xeon).", "r²SCAN DFPT permittivity and Born charges with their ground state (22 atoms, 80 k-points, 252-point k-mesh for the density and further k-points of its own for the field's response): 2.2 min on 16 vCPUs (AMD EPYC).", "Together these used 2.3 vCPU-hours."]}}